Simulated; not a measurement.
{"material": "amorphous Hf₂Si₂O₅N₂", "defect": "P in place of Si", "method": "These results are calculated by density functional theory, in the hybrid HSE06 unless a key names another functional. The film is modelled by 6 periodic cells, with no surface, which were chosen from 12 for a low energy, a wide gap and few dangling bonds. First the learned potential PET-MAD-S 1.6 quenched them from the melt at about 70 K/ps, with springs to keep hot anions from pairing. r²SCAN then aged each by keeping whichever of over 100 local disturbances lowered it, and r²SCAN+rVV10 relaxed it to zero stress. Plain r²SCAN then relaxed its atoms once more. Each site is a random Si atom of a cell. The film only relaxes about the defect, and isn't melted or annealed with it, so an impurity that was there during growth may be bonded otherwise. Our plane-wave PAW DFT code relaxed each charge at fixed volume and spin, first in r²SCAN (500 eV) from distorted starts and from the neighbouring charges' structures, and then in HSE06 (450 eV) from the best of those, at Γ. Spin–orbit coupling and zero-point motion are left out. Charged cells have Kumagai and Oba's correction, and vertical levels that of Gake et al., both in our own code, with the film's dielectric constants from perturbation theory in r²SCAN, at Γ in one to three of its cells.", "known_error": "In our tests, mostly on vacancies, H and main-group guests in oxides and nitrides, a site's thermodynamic level in HSE06 moved by 0.05 eV in VASP at the same structures (root mean square), by 0.2 in a cell four times as large, and by 0.2 with 60% more starts, which moved a mean of six sites by 0.1. Most hardly moved, and a few by 1 eV or more. Those starts moved HSE06's vertical levels by 0.4 eV, and formation energies in both HSE06 and r²SCAN by 0.2, apart from two sites in Si₃N₄. Where we compared them, HSE06's gaps of such cells lay from about 1.5 eV under measured ones (SiO₂ and AlN) to about 1 over (Nb₂O₅), so whether a level near an edge is in a real film's gap isn't settled.", "check_against_measurements": "We found no measured level of an identified defect in an amorphous nitride. In HSE06, eleven vertical levels in amorphous oxides were 0.9 eV from measured absorption, photoemission and detrapping energies (root mean square), which misses our bar of 0.6, though an absorption also has the attraction that these leave out. The error in a change was 1.2 eV, against 2.1 for predicting none. HSE06's thermodynamic levels in two silicate glasses failed against redox potentials in melts: under 80% of pairs were in order, and changes were worse than predicting none. A melt compensates each charge and these cells don't, and the errors follow the defect's charge, by about 1 eV for each unit.", "definitions": "A level is the Fermi level at which two relaxed charges are equal in energy, whatever barrier lies between them. A vertical level keeps the atoms of its first charge, and has no attraction between electron and hole. Each method's edges are its own highest filled and lowest empty levels of the same cell with nothing added. They can be tail states, and they and the film's own traps can lie on the miscoordinated atoms that a fast quench leaves. U is the level at which a charge gains an electron less that at which it loses one. It is given only at sites where every carrier is on or beside the defect, and the spin on the P changes in both steps with no bond between anions made or broken, so its mean needn't be the difference of the mean levels. A carrier counts as spread if under about half of it lies in a sphere of 15 atoms' volume. So small a cell can't hold a shallow, hydrogen-like state. A state with no unpaired electron is spin-restricted. Each method has its own state of each charge, which is the lowest that it found, except that one with a spread carrier has to be 0.7 eV lower to count, and one with a carrier trapped elsewhere 0.5 eV. Charges that weren't tried can be lower, as the film itself can trap further carriers. A bond is any contact within 0.45 Å of the covalent radii's sum that no third atom bridges at over 80°. Formation energies have the Fermi level at the method's own valence edge, and exchange atoms with black P and Si. They leave out what the glass itself gained, where undoing the defect shows a gain. If the P held all the change, its formal valence would be the charge plus 4. An atom's spin or share is that in its Voronoi cell.", "charges_tried": ["+1", "0", "−1"], "site": "4 of 6", "place_angstrom": [1.86, 4.35, 1.74], "bonds_of_the_Si_that_was_there_in_r2scan": "O at 1.60, O at 1.65, N at 1.72, N at 1.75 Å", "the_host_cells_atoms_by_number_of_bonds_in_r2scan": {"Hf": {"5": 7, "6": 10, "7": 2, "9": 1}, "N": {"3": 12, "4": 8}, "O": {"2": 21, "3": 29}, "Si": {"4": 19, "5": 1}}, "structure_before_relaxing_made_from_the_r2scan_host": {"lattice_angstrom": [[10.876, -0.064, -0.208], [-0.064, 11.077, -0.252], [-0.207, -0.256, 11.695]], "positions_angstrom": {"Hf1": [4.78, 10.76, 4.33], "Hf2": [4.6, 4.97, 7.13], "Hf3": [8.33, 6.34, 6.22], "Hf4": [5.16, 3.08, 9.85], "Hf5": [0.09, 10.51, 6.63], "Hf6": [8.18, 7.62, 2.85], "Hf7": [7.34, 10.61, 2.22], "Hf8": [6.65, -0.38, 10.93], "Hf9": [1.3, 1.28, 0.93], "Hf10": [2.22, 3.99, 10.44], "Hf11": [4.92, 8.63, 1.07], "Hf12": [3.78, 6.69, 9.64], "Hf13": [10.32, 2.46, 8.62], "Hf14": [0.69, 7.73, 10.58], "Hf15": [10.52, 0.1, 3.29], "Hf16": [7.01, 2.77, 0.82], "Hf17": [1.5, 6.82, 6.31], "Hf18": [8.03, 11.08, 7.68], "Hf19": [4.77, 5.28, 1.6], "Hf20": [4.99, 7.99, 6.64], "N21": [1.23, 8.74, 6.93], "N22": [5.94, 4.15, 11.49], "N23": [5.22, 6.91, -0.14], "N24": [10.38, 5.94, 6.03], "N25": [1.42, 2.44, 9.31], "N26": [2.34, 0.2, 10.92], "N27": [2.92, 3.88, 3.04], "N28": [2.6, 6.42, 4.58], "N29": [2.5, 8.68, 9.62], "N30": [9.64, 3.83, 10.02], "N31": [3.97, 4.68, 9.17], "N32": [8.99, 10.16, 6.06], "N33": [3.35, 6.75, 7.4], "N34": [7.63, 6.15, 10.36], "N35": [4.21, 8.77, 4.86], "N36": [0.73, 7.76, 0.91], "N37": [2.93, 9.2, 0.6], "N38": [7.1, 5.98, 1.68], "N39": [9.95, 5.52, 0.33], "N40": [0.99, 3.45, 0.55], "O41": [4.41, 1.54, 3.95], "O42": [8.0, 5.79, 4.16], "O43": [3.06, 1.56, 1.74], "O44": [8.05, 7.36, 7.91], "O45": [10.43, 0.84, 11.08], "O46": [8.97, 2.98, 0.71], "O47": [1.92, 6.05, 10.22], "O48": [5.91, 6.26, 6.28], "O49": [10.16, 6.56, 9.58], "O50": [6.83, 10.48, 4.31], "O51": [2.95, 5.06, 0.72], "O52": [0.26, 1.72, 2.59], "O53": [1.83, -0.13, 8.32], "O54": [3.73, 4.13, 5.65], "O55": [3.91, 1.2, 8.81], "O56": [4.19, 7.27, 2.45], "O57": [6.6, 0.81, 1.16], "O58": [8.64, 1.17, 3.49], "O59": [5.48, 5.11, 3.51], "O60": [5.2, 10.19, 2.43], "O61": [0.64, 0.15, 5.17], "O62": [4.99, 0.52, 6.43], "O63": [2.11, 8.69, 3.16], "O64": [3.95, 9.69, 7.68], "O65": [9.67, 3.47, 4.57], "O66": [7.55, 3.47, 2.97], "O67": [4.72, 9.78, 11.01], "O68": [9.97, 7.06, 2.67], "O69": [0.77, 10.41, 1.72], "O70": [10.16, 0.51, 8.09], "O71": [6.14, -0.03, 8.81], "O72": [5.58, 7.3, 8.75], "O73": [7.81, 8.03, 4.84], "O74": [7.32, 2.53, 5.41], "O75": [7.0, 8.71, 1.55], "O76": [5.14, 3.16, 1.84], "O77": [10.6, 3.35, 6.96], "O78": [6.58, 9.43, 6.66], "O79": [10.43, 9.32, 10.37], "O80": [1.26, 4.31, 5.27], "O81": [3.6, 2.69, 10.92], "O82": [8.03, 4.54, 6.93], "O83": [9.02, 9.62, 2.91], "O84": [6.49, 1.7, 10.66], "O85": [7.12, 8.82, 10.09], "O86": [5.87, 3.34, 7.69], "O87": [8.47, -0.17, 9.84], "O88": [0.91, 5.44, 2.44], "O89": [8.6, 10.68, 0.28], "O90": [8.11, 2.01, 7.83], "Si91": [10.18, 3.81, 0.02], "Si92": [-0.07, 6.49, 1.67], "Si93": [9.51, 10.56, 10.77], "Si94": [2.67, 4.69, 4.55], "Si95": [8.36, 2.63, 4.15], "Si96": [4.78, 0.11, 7.95], "Si97": [7.03, 5.05, 3.13], "Si98": [7.62, 9.53, 5.4], "Si99": [3.04, 9.82, 10.88], "Si100": [2.33, 9.36, 8.07], "Si101": [9.25, 5.5, 10.38], "Si102": [1.62, 9.0, 1.64], "Si103": [3.32, 7.76, 3.81], "Si104": [7.16, 7.45, 9.27], "Si105": [10.62, 4.28, 5.64], "Si106": [7.31, 3.11, 6.94], "Si107": [6.72, 6.01, -0.08], "Si108": [2.34, 1.04, 9.47], "Si109": [3.94, 2.45, 2.72], "P110": [1.86, 4.35, 1.74]}}, "gap_in_hse06_ev": 4.31, "gap_in_r2scan_ev": 3.32, "levels": [{"charges": "+1/0", "above_valence_edge_in_hse06_ev": 3.96, "below_conduction_edge_in_hse06_ev": 0.35, "above_valence_edge_in_r2scan_ev": 3.21}, {"charges": "0/−1", "above_valence_edge_in_hse06_ev": 2.68, "below_conduction_edge_in_hse06_ev": 1.63, "above_valence_edge_in_r2scan_ev": 2.01}, {"charges": "+1/−1", "above_valence_edge_in_hse06_ev": 3.32, "below_conduction_edge_in_hse06_ev": 0.99, "above_valence_edge_in_r2scan_ev": 2.61}], "vertical_levels": [{"from_charge": "0", "to_charge": "+1", "above_valence_edge_in_hse06_ev": 1.6, "below_conduction_edge_in_hse06_ev": 2.71}], "u_by_charge_in_hse06_ev": {"0": -1.28}, "states_in_hse06": [{"charge": "+1", "unpaired_electrons": 0, "lowest_of_the_charges_tried_at_fermi_levels": "below 3.32 eV", "formation_energy_in_r2scan_ev": 0.42, "correction_included_in_hse06_ev": 0.16, "bonds_of_the_added_P": "O at 1.53, O at 1.56, N at 1.62, N at 1.66 Å", "unpaired_electrons_tried_in_either_method": [0], "starts": {"HSE06": 1, "r²SCAN": 7}, "largest_force_ev_per_angstrom": 0.028}, {"charge": "0", "unpaired_electrons": 1, "carriers": "on or beside the defect", "formation_energy_in_r2scan_ev": 3.63, "bonds_of_the_added_P": "O at 1.57, O at 1.60, N at 1.74, N at 1.84 Å", "atoms_with_most_spin": [{"atom": "P110", "spin": 0.42}, {"atom": "N40", "spin": 0.17, "from_the_added_atom_angstrom": 1.7, "bonds": "P at 1.74, Si at 1.75, Hf at 2.25, Hf at 2.33 Å"}, {"atom": "N27", "spin": 0.17, "from_the_added_atom_angstrom": 1.8, "bonds": "Si at 1.73, Si at 1.82, P at 1.84, Hf at 2.44 Å"}], "other_minima": [{"uncorrected_energy_over_this_in_hse06_ev": -0.39, "unpaired_electrons": 1, "carriers": "some trapped elsewhere in the film"}], "unpaired_electrons_tried_in_either_method": [1], "starts": {"HSE06": 2, "r²SCAN": 13}, "largest_force_ev_per_angstrom": 0.026, "relaxed_positions_of_atoms_that_moved_over_0.15_angstrom": {"N27": [3.1, 4.04, 3.03], "N40": [0.93, 3.53, 0.34], "O51": [2.9, 4.9, 0.74], "O80": [1.2, 4.24, 5.04], "O88": [0.97, 5.29, 2.31], "P110": [1.84, 4.15, 1.69]}}, {"charge": "−1", "unpaired_electrons": 0, "carriers": "on or beside the defect", "lowest_of_the_charges_tried_at_fermi_levels": "above 3.32 eV", "formation_energy_in_r2scan_ev": 5.64, "correction_included_in_hse06_ev": 0.11, "bonds_of_the_added_P": "O at 1.57, O at 1.62, N at 1.69, Hf at 2.65 Å", "other_minima": [{"uncorrected_energy_over_this_in_hse06_ev": 0.24, "unpaired_electrons": 0}], "unpaired_electrons_tried_in_either_method": [0, 2], "starts": {"HSE06": 2, "r²SCAN": 19}, "largest_force_ev_per_angstrom": 0.037, "relaxed_positions_of_atoms_that_moved_over_0.15_angstrom": {"Hf9": [1.28, 1.67, 0.92], "Hf10": [2.13, 3.97, 10.3], "Hf15": [10.6, 0.26, 3.13], "Hf18": [8.16, 10.91, 8.04], "N25": [1.57, 2.52, 8.94], "N30": [9.24, 4.06, 9.69], "N32": [8.98, 10.1, 6.33], "N34": [7.6, 6.47, 10.41], "N39": [10.06, 5.57, 0.08], "N40": [0.56, 3.14, -0.48], "O44": [8.03, 7.2, 7.83], "O45": [10.09, 0.34, 12.43], "O46": [8.9, 3.14, 0.52], "O49": [10.16, 6.76, 9.48], "O51": [2.83, 4.92, 0.74], "O52": [0.56, 1.95, 2.8], "O57": [6.8, 0.88, 1.17], "O61": [0.44, 0.18, 5.18], "O68": [9.98, 6.83, 2.56], "O69": [0.96, 10.37, 2.0], "O70": [10.24, 0.5, 8.29], "O72": [5.57, 7.5, 8.8], "O73": [8.01, 8.04, 4.91], "O75": [6.87, 8.58, 1.81], "O79": [10.36, 9.36, 10.5], "O80": [1.24, 4.16, 5.17], "O82": [8.0, 4.42, 6.82], "O84": [6.33, 1.73, 10.71], "O85": [7.46, 9.2, 9.4], "O87": [8.61, 0.28, 10.28], "O88": [0.93, 5.2, 2.29], "O89": [8.19, 10.11, 0.21], "O90": [8.11, 1.86, 7.84], "Si91": [9.98, 3.9, -0.4], "Si92": [0.0, 6.38, 1.55], "Si93": [9.34, 10.41, 11.15], "Si101": [9.17, 5.7, 10.2], "Si104": [7.19, 7.62, 9.14], "P110": [1.93, 4.09, 1.8]}}]}